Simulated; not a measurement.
{"formula": "Ta4NbSn2", "space_group": "R-3m", "property": "relaxed structure and formation energy", "method": {"name": "r²SCAN", "program": "dft", "known_error": "On alloys and other crystals with few anions or none in our tests, it missed measured formation enthalpies by 0.05 eV per atom and volumes by 1.5% on average. Its competing phases and elements may have used any of our builds. Put on one zero, their energies agreed within 0.13 meV per atom in nine of ten, but about one magnetic run in fifty ended in another state."}, "notes": ["A learned potential took the relaxation's first steps, and DFT finished it. No distortion of lower symmetry was looked for, except any that an order of spins or orbitals brings, so the crystal may be unstable against one.", "The values with spin–orbit coupling rest on a further run, with no atom moved. All the others leave it out.", "The hull is built from a list of measured and predicted phases of these elements, in the same method. Most of those were relaxed by a learned potential and then loosely by DFT, which in a few left the potential's cell as it was.", "In our tests the cohesive energies of 22 transition metals missed by 0.4 eV per atom on average, and a compound carries its elements' errors in proportion.", "The states at the Fermi level are averaged over about 0.1 eV.", "A label such as Ta1 counts that element's sites, in the structure's order.", "The formation energy is relative to bcc Ta, bcc Nb and grey Sn.", "Our list of phases has no other structure of this formula, so none was compared.", "r²SCAN puts grey tin, the reference for Sn, about 0.1 eV per atom too far below white tin, the metal (against the real difference in Mehl et al., arXiv:2010.07168). So a metal's formation energy can be about 0.1 eV too high for each Sn atom, as our fit to measured intermetallics also finds, with a wide scatter. That changes its energy above the hull only where elemental Sn is a competing phase."], "values": {"formation_energy_eV_per_atom": -0.025, "energy_above_hull_meV_per_atom": 87, "cohesive_energy_eV_per_atom": 6.42, "band_gap_eV": 0.0, "states_at_fermi_level_per_eV_per_atom": 0.65, "unenhanced_sommerfeld_coefficient_mJ_per_K2_per_mol_of_atoms": 1.52, "density_g_per_cm3": 13.28, "volume_Å3_per_atom": 18.83, "magnetic_order": "none", "formation_energy_with_spin_orbit_eV_per_atom": -0.033, "band_gap_with_spin_orbit_eV": 0.0, "states_at_fermi_level_with_spin_orbit_per_eV_per_atom": 0.62, "dimensions_of_bonding": 3, "is_polar": false, "nearest_neighbours_Å": {"Ta–Nb": 2.71, "Ta–Ta": 2.81, "Ta–Sn": 2.87}, "neighbours": {"Ta1": "1 Nb at 2.71 Å, 9 Ta (3 at 2.86, 3 at 3.03 and 3 at 3.42 Å) and 4 Sn (1 at 2.87 and 3 at 3.19 Å)", "Ta2": "7 Ta (1 at 2.81, 3 at 2.86 and 3 at 3.42 Å), 4 Sn (3 at 2.88 and 1 at 3.05 Å) and 3 Nb at 3.37 Å", "Nb": "8 Ta (2 at 2.71 and 6 at 3.37 Å) and 6 Sn at 2.97 Å", "Sn": "8 Ta at 2.87 to 3.19 Å and 3 Nb at 2.97 Å"}, "shortest_distances_of_other_pairs_Å": {"Sn–Sn": 3.53}, "lowest_mixture_of_other_formulas": [{"formula": "Ta13Sn3", "space_group": "Pmmm", "share_of_atoms": 0.703, "formation_energy_eV_per_atom": -0.091, "structure_is_from": "our own calculations"}, {"formula": "Nb6Sn5", "space_group": "Immm", "share_of_atoms": 0.207, "formation_energy_eV_per_atom": -0.183, "structure_is_from": "the Materials Project"}, {"formula": "NbSn2", "space_group": "Fddd", "share_of_atoms": 0.089, "formation_energy_eV_per_atom": -0.114, "structure_is_from": "the Materials Project"}], "energy_above_that_mixture_meV_per_atom": 87}, "structure": {"cell": {"a": 4.769, "c": 20.075}, "sites": [["Ta", "6c", 0, 0, 0.1352], ["Ta", "6c", 0, 0, 0.4301], ["Nb", "3a", 0, 0, 0], ["Sn", "6c", 0, 0, 0.2782]], "relaxed_in": "r²SCAN", "before_relaxation": {"source": "a calculated one from the Alexandria database", "space_group": "R-3m", "cell": {"a": 4.789, "c": 20.206}, "sites": [["Ta", "6c", 0, 0, 0.1354], ["Ta", "6c", 0, 0, 0.4307], ["Nb", "3a", 0, 0, 0], ["Sn", "6c", 0, 0, 0.279]]}}, "notes_on_the_results": {"notes": ["No lower state came from starting with parallel or opposed spins."]}, "run_times": {"relaxation_and_ground_state": ["The learned potential PET-MAD, first guess at the structure, which DFT may not use (7 atoms): 15 s on 4 vCPUs (AMD EPYC).", "r²SCAN single point, 7 runs: from 9 s (7 atoms, 256 k-points, light settings) to 19 s (14 atoms, 128 k-points, spin-polarised, light settings) on 4 vCPUs (AMD EPYC), summing to 88 s.", "r²SCAN single point, 2 runs (14 atoms, 128 k-points, spin-polarised, light settings): 13 to 14 s each on 16 vCPUs (AMD EPYC).", "r²SCAN relaxation (7 atoms, 320 k-points, 6 steps): 19 s on 4 vCPUs (AMD EPYC).", "r²SCAN single point with band energies (7 atoms, 320 k-points, bands at 168 k-points): 18 s on 4 vCPUs (AMD EPYC).", "r²SCAN single point with density of states (7 atoms, 196 k-points, 1,568-point k-mesh for the density of states): 14 s on 4 vCPUs (AMD EPYC).", "r²SCAN+SOC single point with density of states (7 atoms, 196 k-points, 1,568-point k-mesh for the density of states): 16 s on 16 vCPUs (AMD EPYC).", "Together these used 22 vCPU-minutes."]}}